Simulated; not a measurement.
{"formula": "HfMnRu2", "space_group": "P4/mmm", "property": "Bader charges", "method": {"name": "r²SCAN, with Bader's analysis of the density", "program": "our DFT code", "known_error": "In our tests on over 100 crystals, our DFT code's and VASP's mean charges of an element differed by 0.01 e in the median, and by about 0.3 e at most, in perchlorates, where our DFT code's match a calculation with all the electrons."}, "notes": ["A Bader charge is not an oxidation state: in a salt it's usually smaller, and in an alloy it also counts how the atoms share the space.", "Our own script averages the atoms' charges, and gives any maximum of the density on a bond between two like atoms of a non-metal or metalloid to those atoms.", "Electrons between the atoms, as in an electride, count as an atom's unless the density has a maximum there.", "The values leave out spin–orbit coupling.", "The remaining notes are on the crystal's structure and ground state.", "r²SCAN can give a metal moments that are too large, or that the real one lacks, and can choose the wrong order."], "structure": {"cell": {"a": 4.376, "c": 3.182}, "sites": [["Hf", "1a", 0, 0, 0], ["Mn", "1c", 0.5, 0.5, 0], ["Ru", "2e", 0, 0.5, 0.5]], "relaxed_in": "r²SCAN", "starting_structure": "a calculated one from the Alexandria database"}, "values": {"mean_charges_e": {"Hf": 1.59, "Mn": 0.62, "Ru": -1.11}, "mean_basin_volumes_Å3": {"Hf": 12.0, "Mn": 11.3, "Ru": 18.8}}, "ground_state": {"method": "r²SCAN", "program": "our DFT code", "energy_above_hull_meV_per_atom": 16, "magnetic_order": "ferromagnetic"}, "run_times": {"this_property": ["Our DFT code, r²SCAN single point with Bader charges (4 atoms, 3,456 k-points, spin-polarised): 72 s on 4 vCPUs (AMD EPYC)."]}}